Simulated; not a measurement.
{"formula": "Sr2RuO4", "space_group": "I4/mmm", "property": "the elastic constants, and the bulk, shear and Young's moduli", "method": {"name": "small strains, starting from the crystal as relaxed in r²SCAN", "program": "VASP 6.6.1", "run_in": "r²SCAN", "as_run": ["VASP strained the relaxed crystal, in r²SCAN."], "in_general": "The cell is strained slightly along each independent direction, its atoms are relaxed, and the elastic constants are read from the stresses, in the ground state's own method and magnetic order. The moduli are Hill's means for a dense polycrystal at 0 K. They say how a perfect crystal gives at first, and nothing of when it yields or breaks. Our DFT code, VASP or ABINIT gives the forces and stresses, and our own scripts fit the constants to them. Outside our DFT code they also relax the atoms, and they correct VASP's stress for its cutoff.", "caveats": ["The ground state's runs didn't search the filling of the open d or f shell, so a state of lower energy, perhaps with a gap, may have been missed."]}, "notes": ["VASP strained the relaxed crystal, in r²SCAN."], "values": {"bulk_modulus_in_GPa": 146, "shear_modulus_in_GPa": 78, "Young's_modulus_in_GPa": 198}, "structure": {"cell": {"a": 3.895, "c": 12.665}, "sites": [["Sr", "4e", 0, 0, 0.3542], ["Ru", "2a", 0, 0, 0], ["O", "4c", 0, 0.5, 0], ["O", "4e", 0, 0, 0.1618]], "relaxed_in": "r²SCAN", "starting_structure": "a measured one from the Crystallography Open Database"}, "notes_on_the_results": {"notes": ["Elastic constants in GPa (atoms relaxed under strains of about 2%, x along a and y in the plane of a and b): C₁₁ = 308, C₁₂ = 61.6, C₁₃ = 80.5, C₃₃ = 255, C₄₄ = 64.6, C₆₆ = 57.8.", "A polycrystal, by Hill's mean: bulk modulus 146 GPa, shear modulus 77.5 GPa, Young's modulus 198 GPa, Poisson's ratio 0.27."]}, "run_times": {"this_calculation": ["The learned potential PET-OMat, finite-difference Hessian to precondition DFT's relaxation, 5 runs (7 atoms): 10 to 11 s each on 4 vCPUs (AMD EPYC), summing to 51 s.", "VASP, r²SCAN relaxation in a fixed cell for the elastic constants, 5 runs (7 atoms, 17×17×17 k-mesh, spin-polarised): from 13 min (2 steps) to 93 min (3 steps) on 32 vCPUs, summing to 4.6 h.", "Together these used 146 vCPU-hours."]}}